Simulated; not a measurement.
{"formula": "Ca3(PO4)2", "space_group": "R-3m", "property": "point defect", "of": {"defect": "Li on Ca's site", "site": ["Ca", "6c", 0, 0, 0.2032]}, "method": {"name": "HSE06 supercell at one k-point, with the atoms held where r²SCAN left them after a search in PBEsol, and corrected for its size", "program": "VASP 6.6.1, with our DFT code for the band gap and the permittivities, and pydefect 0.10.1 for the correction", "known_error": "Only two deep acceptors' levels were checked, which were 0.06 and 0.13 eV deeper than measured; it binds localised holes less deeply than our study in r²SCAN, by up to 2 eV in the widest gaps."}, "notes": ["Charges from +1 to −1 were calculated, in a supercell of 78 atoms whose images lie 10.1 Å apart. There, at one mean-value k-point, away from Γ, VASP relaxed eleven defect structures with PBEsol, and then, with r²SCAN, the best at each charge that the defect held. A relaxation stops, often at its first step in the second functional, once it is predicted to gain under 4 meV more in the first or 8 meV in the second, and that gain is counted. One that runs out of steps may have up to 50 meV left. The size correction (after Kumagai and Oba) uses a static permittivity of 9 to 35 by axis. Of two sites it is on the one that is lowest at a charge of −1, by 0.69 eV in PBEsol. Its other charges were started only there, and on another site its levels may differ.", "Only the nearest neighbours are listed, so longer bonds may be left out.", "The remaining notes are on the crystal's structure and ground state.", "The measured crystal that matches it was made under high pressure, and may be only metastable at normal pressure.", "A real form can lie above another if it is made at high pressure or temperature. DFT can also misrank two forms, as r²SCAN puts rutile above anatase, and hcp Co above bcc.", "The gap in r²SCAN is typically 20 to 30% too narrow, by our tests."], "caution": "Some of these results are doubtful; see the notes after them.", "values": {"host_band_gap_eV": 7.48, "stable_charges": [0, -1], "further_charges_may_be_stable": true, "transition_levels": [{"charges": "0/-1", "above_valence_band_eV": null, "below_conduction_band_eV": null}]}, "structure": {"cell": {"a": 5.245, "c": 18.638}, "sites": [["Ca", "3a", 0, 0, 0], ["Ca", "6c", 0, 0, 0.2032], ["P", "6c", 0, 0, 0.4051], ["O", "6c", 0, 0, 0.3233], ["O", "18h", 0.1602, 0.8398, 0.567]], "relaxed_in": "r²SCAN", "starting_structure": "a measured one from the Crystallography Open Database"}, "ground_state": {"method": "r²SCAN", "program": "our DFT code", "energy_above_hull_meV_per_atom": 15, "magnetic_order": "none"}, "notes_on_the_results": {"notes": ["VASP then ran HSE06 on two of the defect's structures and on the perfect cell, with the atoms held. Those are the states that were stable in r²SCAN or might become so, and the hybrid hasn't tested any other charge. The valence-band top is the perfect cell's highest level, moved by r²SCAN's step from its k-point to the true top, and the gap of 7.5 eV is HSE06's by our DFT code.", "As the Fermi level rises through the gap, the defect's charge goes from 0 to −1. (0/−1) isn't settled: at a charge of 0, the study in r²SCAN, with self-interaction taken out, traps its hole, and the hybrid binds it less than that study does, and by under 0.6 eV if at all, on a structure from that study. It isn't known whether the defect can turn positive.", "Counting from the valence-band top, the study from r²SCAN's energies, in the same gap, has (0/−1) at 1.31 eV. That study's energy at a charge of 0 isn't plain r²SCAN's, whose self-interaction tends to spread a carrier. The trapped hole's energy is taken from its orbital, as calculated in the same structure without that carrier.", "At a charge of −1, it has 5 O at 1.84 to 2.81 Å, where Ca had 10 O at 2.24 to 2.68 Å (of which 5 O are now 2.88 to 3.52 Å away), and lies 0.9 Å off the site.", "With self-interaction taken out, the study in r²SCAN traps a hole 1.31 eV from the valence-band top, at a charge of 0. Methods can differ by half an eV or more on such a carrier, even on one structure.", "These further numbers aren't settled. A state at a charge of 0 isn't counted, since a carrier is bound less than in r²SCAN with its self-interaction taken out. If it is counted, then by HSE06's own states, at 0 and −1, (0/−1) lies 0.58 eV above the valence-band top.", "No starting structure put a second hole into the first one's distortion, so a state with two may lie lower than any here, which would deepen its level or add one.", "HSE06 often makes so wide a gap too narrow, by a few tenths of an eV or, in the widest, by over 2 eV, so levels may lie further from one edge or both than is given, and one just inside the true gap may be missed.", "The remaining notes are on the crystal's structure and ground state.", "The crystal lies 15 meV per atom above another structure of this formula, one from the Materials Project in space group R3."]}, "run_times": {"this_property": ["Our DFT code, r²SCAN single point (13 atoms, 108 k-points): 6 s on 4 vCPUs (Intel Xeon).", "Our DFT code, HSE06 single point with band energies (13 atoms, 36 k-points, bands at 1 k-point): 14 s on 16 vCPUs (AMD EPYC).", "Our DFT code, r²SCAN single point with band energies (13 atoms, 196 k-points, bands at 4 k-points): 7 s on 4 vCPUs (Intel Xeon).", "Our DFT code, r²SCAN DFPT Γ-point phonons, permittivity and Born charges with their ground state (13 atoms, 108 k-points, further k-points of its own for the field's response): 18 s on 16 vCPUs (AMD EPYC).", "pydefect, finite-size charge corrections, 25 runs: 2 to 3 s each on 4 vCPUs, summing to 54 s.", "Its runs, timed or not, include those on the perfect crystal, and the semilocal search for the defect's structures."]}}